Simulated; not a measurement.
{"formula": "K2UTeO7", "space_group": "P2_1/c", "property": "band gap", "method": {"name": "HSE06, without phonons or spin–orbit coupling, but for the values that name the coupling", "program": "dft", "known_error": ""}, "notes": ["HSE06's band edges were sought on its k-mesh, at points where the ground state's bands lie at or near their edges, and where its own levels pointed to a narrower gap. So a place that symmetry doesn't fix is usually taken from those bands, and is only rough.", "The change that spin–orbit coupling makes to the gap is from HSE06 made self-consistent with it.", "HSE06's band edges weren't searched for again with the coupling, so its gap with that may really be narrower.", "Coordinates of k are in the reciprocal axes of the conventional cell.", "The remaining notes are on the crystal's structure and ground state.", "The measured crystal that matches it was made under high pressure, and may be only metastable at normal pressure."], "caution": "The crystal's structure or ground state is in some doubt; see the notes after the results.", "structure": {"cell": {"a": 7.936, "b": 10.218, "c": 11.135, "beta": 129.89}, "sites": [["K", "4e", 0.2269, 0.1727, 0.4863], ["K", "4e", 0.2582, 0.0213, 0.2179], ["U", "4e", 0.2273, 0.7272, 0.9938], ["Te", "4e", 0.3176, 0.014, 0.8222], ["O", "4e", 0.0551, 0.6812, 0.5228], ["O", "4e", 0.0685, 0.124, 0.7062], ["O", "4e", 0.1475, 0.618, 0.3223], ["O", "4e", 0.2836, 0.5656, 0.1538], ["O", "4e", 0.4022, 0.632, 0.9704], ["O", "4e", 0.4078, 0.0858, 0.0226], ["O", "4e", 0.4896, 0.148, 0.8225]], "relaxed_in": "r²SCAN", "starting_structure": "a measured one from the Crystallography Open Database"}, "values": {"band_gap_eV": 3.89, "gap_type": "indirect", "valence_top_at": "near k = (0.24, 0, −0.26)", "conduction_bottom_at": "zone-boundary point k = (0.5, 0, 0)", "least_direct_gap_eV": 3.93, "least_direct_gap_at": "Γ", "band_gap_with_spin_orbit_eV": 3.69, "least_direct_gap_with_spin_orbit_eV": 3.74}, "ground_state": {"method": "r²SCAN", "program": "dft", "energy_above_hull_meV_per_atom": 0, "band_gap_eV": 2.3, "band_gap_with_spin_orbit_eV": 2.1, "magnetic_order": "none"}, "notes_on_the_results": {"notes": ["A uranyl group also absorbs light from about 2.5 eV (Skrodzki et al., 2018, Sci. Rep. 8, 11629), by an excitation within the group, which a band gap leaves out.", "The remaining notes are on the crystal's structure and ground state.", "The ground state's band edges weren't searched for again with spin–orbit coupling, so its gap with that may be too wide."]}, "run_times": {"this_property": ["HSE06 single point with band energies (44 atoms, 16 k-points, bands at 5 k-points): 5.9 min on 32 vCPUs (AMD EPYC).", "HSE06 single point with band energies (44 atoms, 8 k-points, bands at 3 k-points): 5.9 min on 16 vCPUs (AMD EPYC).", "HSE06+SOC single point with band energies (44 atoms, 8 k-points, bands at 3 k-points): 22 min on 32 vCPUs (Intel Xeon).", "Together these used 17 vCPU-hours."]}}